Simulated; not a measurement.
{"formula": "MgNb3Co8", "space_group": "P3m1", "property": "orbital make-up of the electronic states", "method": {"name": "r²SCAN, with Löwdin's projections of the states", "program": "our DFT code", "known_error": "In our tests on 61 crystals, our DFT code and VASP agreed within 0.05 eV on a centre and 1 point on a share nine times in ten, but another choice of orbitals often changes a share by 10 to 60% of itself, and typically moves a centre by 0.1 eV, or by 0.3 for an early metal's d and 0.7 for a metal's p."}, "notes": ["Our DFT code projects the states on free atoms' orbitals, made orthogonal by Löwdin's method, and our own script averages over energy, so counts and shares are approximate.", "A shell's centre is the mean energy of the middle 80% of its filled states, over all its element's atoms, and its marks are the means around their 10% and 90% points. Its count includes its share of the bonds, so a formally empty shell has one too.", "Energies are from the Fermi level, and states are counted down to −12 eV, or −17 for Nb 4d. A shell may have gaps between its marks, so its centre is a mean and needn't be a level. Weight in a distant band can pull a mark far out, and the centre too.", "Densities of states are of both spins, and are converged to about 5%, except beside narrow peaks and in dips. Those at the Fermi level are averaged over about 0.1 eV, so beside a steep edge they take in its tail.", "The rest of the states lies in shells that aren't named, such as most elements' outer s, or in no orbital, as between the atoms. Most metals' empty p shells aren't projected on, so their neighbours' counts and shares take in part of that weight.", "The remaining notes are on the crystal's structure and ground state.", "r²SCAN puts the magnetic metals Cr, Fe and Co too low in energy beside many of their compounds, so one that has been made can seem unstable, most of all where that element is among its competing phases.", "r²SCAN can give a metal moments that are too large, or that the real one lacks, and can choose the wrong order."], "structure": {"cell": {"a": 4.788, "c": 7.867}, "sites": [["Mg", "1a", 0, 0, 0], ["Nb", "1a", 0, 0, 0.3796], ["Nb", "1b", "1/3", "2/3", 0.4979], ["Nb", "1b", "1/3", "2/3", 0.8707], ["Co", "1c", "2/3", "1/3", 0.4377], ["Co", "1c", "2/3", "1/3", 0.9386], ["Co", "3d", 0.4973, 0.5027, 0.1871], ["Co", "3d", 0.8359, 0.1641, 0.6891]], "relaxed_in": "r²SCAN", "starting_structure": "a calculated one from the Alexandria database"}, "values": {"filled_shells": {"Nb 4d": {"electrons_per_atom": 4.5, "centre_eV": -2.36, "lower_mark_eV": -4.9, "upper_mark_eV": -0.3}, "Co 3d": {"electrons_per_atom": 7.7, "centre_eV": -2.79, "lower_mark_eV": -4.6, "upper_mark_eV": -0.9}}, "states_at_the_fermi_level_per_eV_per_atom": 0.98, "mean_states_per_eV_per_atom_in_ranges_from_the_fermi_level": {"−1.5 to 0 eV": 0.95, "−0.3 to 0 eV": 1.11, "0 to 0.3 eV": 0.92, "0 to 1.5 eV": 1.07}, "shares_at_the_fermi_level_percent": {"Co 3d": 70, "Nb 4d": 22, "the rest": 8}, "states_at_the_fermi_level_per_eV_per_atom_of_its_element": {"Nb 4d": 0.88, "Co 3d": 1.03}}, "ground_state": {"method": "r²SCAN", "program": "our DFT code", "energy_above_hull_meV_per_atom": 18, "magnetic_order": "ferromagnetic"}, "notes_on_the_results": {"notes": ["Within 1.5 eV of the Fermi level the density of states, per eV and atom and averaged over about 0.1 eV, is highest (1.29) at −1.45 eV. Within 1.5 eV of the Fermi level it is lowest (0.58) at −0.75 eV."]}, "run_times": {"this_property": ["Our DFT code, r²SCAN single point with density of states (12 atoms, 405 k-points, 2,304-point k-mesh for the density of states, spin-polarised): 98 s on 16 vCPUs (AMD EPYC)."]}}